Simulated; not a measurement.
{"formula": "C13H8Br2ClN3O2", "space_group": "P-1", "property": "effective masses", "method": {"name": "r²SCAN+rVV10 without spin–orbit coupling or phonons, as the bare bands' conductivity masses, averaged over each edge's carriers at 300 K", "program": "The DFT code and BoltzTraP2 26.3.1"}, "notes": ["A carrier's mass is the harmonic mean over directions.", "The distance to the next band is the least at one k-point, among the states within 0.1 eV of the edge.", "Coordinates of k are in the reciprocal axes of the conventional cell.", "The remaining notes are on the crystal's structure and ground state.", "In a crystal of molecules, the gap in r²SCAN+rVV10 was typically 35 to 45% narrower than by G₀W₀ in our tests."], "structure": {"cell": {"a": 4.928, "b": 7.693, "c": 18.483, "alpha": 103.15, "beta": 91.17, "gamma": 98.11}, "sites": [["C", "2i", 0.0024, 0.28, 0.259], ["C", "2i", 0.0339, 0.23, 0.9314], ["C", "2i", 0.0423, 0.745, 0.6146], ["C", "2i", 0.1056, 0.2775, 0.8089], ["C", "2i", 0.106, 0.7686, 0.8172], ["C", "2i", 0.1389, 0.259, 0.0094], ["C", "2i", 0.1436, 0.7914, 0.6875], ["C", "2i", 0.1423, 0.836, 0.2131], ["C", "2i", 0.195, 0.3094, 0.8826], ["C", "2i", 0.1961, 0.3778, 0.408], ["C", "2i", 0.2102, 0.8817, 0.0975], ["C", "2i", 0.2536, 0.3985, 0.2799], ["C", "2i", 0.3391, 0.4503, 0.3554], ["H", "2i", 0.223, 0.3366, 0.7693], ["H", "2i", 0.257, 0.7594, 0.9516], ["H", "2i", 0.2677, 0.4175, 0.4659], ["H", "2i", 0.3095, 0.8496, 0.83], ["H", "2i", 0.3332, 0.8832, 0.7045], ["H", "2i", 0.3385, 0.9516, 0.0627], ["H", "2i", 0.3067, 0.4053, 0.1799], ["H", "2i", 0.3866, 0.3961, 0.9036], ["O", "2i", 0.3872, 0.2928, 0.0269], ["O", "2i", 0.4059, 0.4613, 0.2299], ["N", "2i", 0.0443, 0.283, 0.133], ["N", "2i", 0.0524, 0.7566, 0.9394], ["N", "2i", 0.2976, 0.9155, 0.1688], ["Br", "2i", 0.2352, 0.8428, 0.5416], ["Br", "2i", 0.346, 0.3746, 0.6143], ["Cl", "2i", 0.2587, 0.8787, 0.305]], "relaxed_in": "r²SCAN+rVV10", "starting_structure": "a measured one from the Crystallography Open Database"}, "values": {"electron_mass_mₑ": 5.1, "electron_masses_by_direction_mₑ": {"at 19° from the normal to the ab plane": 3.3, "at 26° from [1−10]": 4.9, "at 7° from [110]": 14}, "electron_density_of_states_mass_mₑ": 4.7, "effective_density_of_conduction_states_at_300_K_per_cm3": 2.6e+20, "conduction_bottom_at": "zone-boundary point k = (0.5, 0, 0)", "distance_to_the_next_conduction_band_eV": 0.01, "hole_mass_mₑ": 5.8, "hole_masses_by_direction_mₑ": {"at 5° from [110]": 4.5, "at 29° from [1−11]": 6.1, "at 21° from [1−1−1]": 7.4}, "hole_density_of_states_mass_mₑ": 5.3, "effective_density_of_valence_states_at_300_K_per_cm3": 3e+20, "valence_top_at": "near k = (0.37, 0.37, 0.22)", "distance_to_the_next_valence_band_eV": 0.01}, "ground_state": {"method": "r²SCAN+rVV10", "program": "dft", "energy_above_hull_meV_per_atom": 326, "magnetic_order": "none"}, "notes_on_the_results": {"notes": ["The remaining notes are on the crystal's structure and ground state.", "Its volume ends 6% smaller than in the measured structure from which it began. The calculation leaves out thermal and zero-point expansion."], "on_the_method": {"known_error": "We have no test on crystals of molecules or on bands as narrow as its electrons' and holes', whose masses depend strongly on the functional, and whose real carriers often hop as small polarons."}}, "run_times": {"this_property": ["r²SCAN+rVV10 single point with band energies, 6 runs (58 atoms, 18 k-points): from 22 s (bands at 1 k-point) to 2.1 min (bands at 320 k-points) on 16 vCPUs (Intel Xeon), summing to 7.1 min.", "BoltzTraP2, band interpolation and Boltzmann transport (58 atoms, 4 bands, 388 irreducible k-points): 5 s on 4 vCPUs (AMD EPYC).", "Together these used 1.9 vCPU-hours."]}}